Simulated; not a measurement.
{"formula": "Ti4CuC3", "space_group": "P6_3/mmc", "property": "optical response and colour of a metal", "method": {"name": "r²SCAN", "program": "dft", "known_error": "In our tests on 21 metals, its reflectance near 633 nm missed the measured one by 4 percentage points in the median, but by 19 to 28 in copper, TiN and AuAl₂, and in an earlier test by 38 in VN."}, "notes": ["The spectrum is that of independent particles, without local fields or spin–orbit coupling. The free electrons' damping isn't calculated, but taken as 0.1 eV. The transitions between bands are smeared by 0.1 eV, and their lifetimes, which would smooth peaks and dips, are left out.", "A reflectance is a flat surface's at normal incidence, and the colour is that of its mirror reflection in daylight. They and ε are means over polarisations. The film is free-standing and has that mean ε, and the sunlight is AM1.5G. The sphere is far smaller than the wavelength, and a value for a range is a mean over photon energy.", "These are the figures of the magnetic order that is given, and can change much with that order. The plasma energy and colour can be far off if the moments are false.", "The lowest plasmon is taken as the first energy at which ε₁ rises through zero with an ε₂ under 2, or under 5 if that zero is sharp. The strongest peak of energy loss can lie far higher. Over 8 eV ε₁ often grazes zero, so the plasmon can be many eV wide, and another zero could have counted. Its energy hasn't been tested against measurement."], "caution": "The crystal's structure or ground state is in some doubt; see the notes after the results.", "values": {"unscreened_plasma_energy_of_free_electrons_eV": 3.13, "least_unscreened_plasma_energy_over_polarisations_eV": 2.52, "polarisation_of_plasmon_and_onset": "across c", "lowest_plasmon_eV": 12.41, "interband_onset_eV": null, "reflectance_percent": {"450 nm": 47, "550 nm": 47, "633 nm": 50, "650 nm": 50}, "permittivity_at_633_nm": {"ε1": 3.4, "ε2": 19}, "interband_ε2": {"0.5 eV": 52, "0.75 eV": 36, "1 eV": 35, "1.25 eV": 28, "1.5 eV": 22, "2 eV": 18, "3 eV": 14, "5 eV": 9.5}, "colour_CIELAB": {"L*": 75, "a*": 2, "b*": 1, "C*": 2}, "sunlight_absorbed_by_an_opaque_piece_percent": 46, "daylight_through_a_10_nm_film_percent": 26, "width_of_hyperbolic_range_eV": 0.0, "absorption_of_a_small_sphere_in_water_um2_per_um3": {"400 to 700 nm": 14, "700 to 1350 nm": 5.4}, "mean_interband_ε2_from_800_to_2500_nm": 34}, "structure": {"cell": {"a": 3.069, "c": 22.631}, "sites": [["Ti", "4e", 0, 0, 0.1605], ["Ti", "4f", "1/3", "2/3", 0.0532], ["Cu", "2c", "1/3", "2/3", 0.25], ["C", "2a", 0, 0, 0], ["C", "4f", "1/3", "2/3", 0.6126]], "relaxed_in": "r²SCAN", "starting_structure": "a calculated one from the Open Quantum Materials Database"}, "ground_state": {"method": "r²SCAN", "program": "dft", "energy_above_hull_meV_per_atom": 83, "magnetic_order": "ferromagnetic", "kind_of_order_is_decided_in_this_method": false}, "notes_on_the_results": {"notes": ["The free electrons' plasma energy is 3.13 eV (3.4 across c and 2.5 along c). The plasmon is given for light polarised across c, where the crystal conducts best. That polarisation's ε₁ first rises through zero at 0.79 eV, but with an ε₂ of 36 that is too damped to count as a plasmon. The lowest zero that is sharp, or has little loss, is the plasmon at 12.41 eV.", "Up to 8 eV, the mean ε₂ of the transitions between bands has a local peak of 11 at 5.3 eV. For light polarised across c, the ε₂ of the transitions between bands is already over 1 at 0.3 eV, the lowest energy that is looked at, so no onset is given. A clear window, in which it stays under 1 just above the plasmon, is looked for only where the plasmon lies under 5 eV.", "At 633 nm, by axis, ε is 5.7 + 18i across c and −1.0 + 20i along c. Depending on the polarisation, it reflects 48% across c and 55% along c, a contrast of 7 points.", "The absorption of a small sphere of it in water has no strong, clear peak between 0.5 and 5 eV, but rises to 45 μm² per μm³ by 5 eV. The sphere's plasmon needs ε₁ near −3.5 and a small ε₂.", "From 3.43 eV to 4.13 eV, ε₁ is negative for one polarisation and positive for another, and that is the widest of several such stretches. But to count as hyperbolic it has to be larger in size than ε₂ in both, and no such range is 0.05 eV wide. Within that stretch it comes nearest at 3.67 eV, where ε is −3.1 + 13i across c and 3.1 + 13i along c.", "The remaining notes are on the crystal's structure and ground state.", "The magnetic order is undecided, since the lowest states are too close to rank with confidence. DFT often gives a metal weak moments that the real one lacks, so this one's may not be real."]}, "run_times": {"this_property": ["r²SCAN single point with independent-particle optics (16 atoms, 768 k-points, 183 bands, k·p interpolation between the k-points, spin-polarised): 82 s on 16 vCPUs (AMD EPYC)."]}}